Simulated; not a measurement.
{"step": "Ti(N(CH3)2)4* → Ti(N(CH3)2)3* + N(CH3)2*", "face": "TiSi(210)", "about": "Part of a network of reactions for the thermal atomic layer deposition of TiSi on itself. The slab was cut from the crystal at rev-vdW-DF2's lattice (a = 6.520, b = 3.632, c = 4.994 Å), and is 8.2 Å thick, with its lowest 56% of atoms held and Si outermost. In rev-vdW-DF2 it had the lowest surface energy of 38 endings of 9 low-index faces that aren't polar, each in its smallest cell, at chemical potentials midway between those of the film's equilibria with its two neighbouring solids. In rev-vdW-DF2's tests of this slab with Cl, CO and an adatom, a finer k-mesh than the energies' moved an energy of adsorption by up to 0.005 eV (0.3%), a wider cell (where the site was the same) by 0.006 eV (0.4%), and more held layers by 0.03 eV (1.6%), where the percentages are of those energies' mean size.", "method": "Plane-wave PAW DFT in our DFT code. rev-vdW-DF2 made the structures and vibrations, from starts that learned potentials proposed, and r²SCAN+rVV10, optB88-vdW and RPBE are single points on those structures. optB88-vdW is close kin to rev-vdW-DF2, so their agreement shows little, and RPBE has no dispersion, so it binds large fragments too weakly. A star marks what is adsorbed. Each fragment is alone in its cell on a clean face, where a film that grows is crowded and rough. Energies are electronic, with no zero-point energy unless they say so. The slab is Ti64Si64, with its lowest 72 atoms held, in a cell of 1.95 nm² by 27.5 Å, with a dipole correction. Its k-mesh is 2×2 shifted for structures and 2×2 shifted for energies, which are extrapolated from a Gaussian smearing of 0.2 eV. Each energy had a search for lower electronic states. rev-vdW-DF2's also tested for a magnet, and the other methods have spin only where it found one. Wavenumbers are with the slab held still, so by the reduced mass the stretch of a bond to one of its atoms is too low, by up to about half where that atom is much the lighter. Reactants and products are each at their lowest found, and apart, from runs that aren't among those timed here. For a metal complex that any cycle doses, a whole silane, H2, O2, O3 and N2O, that is only among the forms in which it lands from the gas. Free molecules and solids were relaxed in rev-vdW-DF2 too, in cells and meshes of their own, and each method has one cutoff for them and the slab. Atoms count as bonded within 1.22 times the sum of their covalent radii plus 0.1 Å, and hollows of different stacking aren't told apart.", "search": "The learned potential PET-MAD began 18 scans and 40 guesses with the bonds half made, and refined the lowest, which it also tried at 24 other places. Another learned potential climbed from 32 copies of the lowest tops. DFT tried 2 of the lowest paths, and a lower one may exist. Moves between sites and conformers are taken to be faster than the step. One calculator jumped between all these structures, which is the likely cause of any warning on its trajectory's energy.", "known_errors": ["Against 15 barriers of small molecules on Ru, Rh, Ir and NiAl, derived from measurements (three are those of functionals that match molecular beams, one of them RPBE), the mean absolute error was 0.41 eV (46% of the mean size) in rev-vdW-DF2, 0.50 (55%) in r²SCAN+rVV10, 0.35 (39%) in optB88-vdW and 0.16 (18%) in RPBE. On average rev-vdW-DF2 put the 7 from the gas 0.56 eV (77%) too low, the 5 splittings on the surface 0.29 eV (31%) too low and the 3 recombinations 0.28 eV (22%) too high. In rev-vdW-DF2, 29 differences between them of over 0.2 eV (0.87 on average) were 58% off, and 86% had the right sign. So rev-vdW-DF2 missed our pass mark (0.2 eV and 25%, with differences under 50% off and 85% right in sign). RPBE met it. Trends between faces are barely tested. No measured case had a halogen, a precursor or a large ligand, or was on Mo or a silicide.", "In all 26 whole reactions that were checked against tabulated enthalpies (of metal halides, carbonyls and RuO₄), all four methods put the way from the gaseous precursor to the film too far uphill, by a mean 1.6 to 1.9 eV a molecule (47% to 57% of the mean size). Their spread doesn't show this error, and how it's shared among the steps is unknown.", "A random 162 steps were searched again on PET-MAD alone, about three times as hard and from another seed. In rev-vdW-DF2 its top was over 0.1 eV lower (about 14% of a typical barrier) in 24, and that much higher in 11. Only 10 of the lower ones were converged saddles that lead to the products, and those were at most 0.5 eV lower.", "As a test of the program alone, VASP made r²SCAN+rVV10 single points on the same structures for 1099 steps of smaller fragments without spin. Its barriers differed from our DFT code's by a mean 0.004 eV (0.6% of their mean size), and by at most 0.03."], "outcome": "The top is a saddle that was converged on DFT's forces, with a negative curvature along its mode. DFT relaxations from its two sides gave the structures before and after it. Those could stop at 0.05 eV/Å, so either may be a shelf and no true minimum.", "top_above_the_reactants_eV": {"rev-vdW-DF2": -0.01, "r²SCAN+rVV10": 0.0, "optB88-vdW": -0.02, "RPBE": -0.08, "range": "0.08 eV, of values near zero (0.02 eV without RPBE)"}, "top_above_the_free_molecule_eV": {"rev-vdW-DF2": -1.88, "r²SCAN+rVV10": -2.05, "optB88-vdW": -2.08, "RPBE": 0.55, "range": "2.63 eV, 160% of their mean size (0.20 eV without RPBE)", "signs": "differ, but only by RPBE's"}, "reaction_energy_eV": {"rev-vdW-DF2": -0.96, "r²SCAN+rVV10": -0.93, "optB88-vdW": -0.81, "RPBE": -0.81, "range": "0.15 eV, 17% of their mean size (0.15 eV without RPBE)", "signs": "agree"}, "rates": {"about": "By transition-state theory, at kT/h over the highest in free energy of the top and the two sides, with no tunnelling, diffusion or count of equivalent paths. Where two fragments meet, a constant is per site, and is to be multiplied by both coverages. The adsorbate's atoms vibrate harmonically on a rigid slab, with imaginary modes and those under 50 cm⁻¹ raised to that, which understates the entropy of what is loosely bound.", "°C": [200, 300, 400], "forward": {"rev-vdW-DF2_zero_point_change_to_the_top_eV": 0.02, "rev-vdW-DF2_prefactor_over_the_top_at_300_°C_per_s": "8.0e+11", "log10_rate_constant_per_s": {"rev-vdW-DF2": [11.8, 11.8, 11.8], "r²SCAN+rVV10": [11.7, 11.7, 11.7], "optB88-vdW": [11.9, 11.9, 11.9], "RPBE": [12.5, 12.4, 12.3], "range": [0.8, 0.7, 0.6], "range_without_RPBE": [0.2, 0.2, 0.2]}}, "backward": {"rev-vdW-DF2_zero_point_change_to_the_top_eV": 0.03, "rev-vdW-DF2_prefactor_over_the_top_at_300_°C_per_s": "4.2e+12", "log10_rate_constant_per_s": {"rev-vdW-DF2": [2.3, 4.1, 5.4], "r²SCAN+rVV10": [2.5, 4.3, 5.5], "optB88-vdW": [4.0, 5.5, 6.5], "RPBE": [4.5, 5.9, 6.9], "range": [2.2, 1.8, 1.5], "range_without_RPBE": [1.7, 1.4, 1.1]}}, "from_the_gas": {"about": "Of an ideal gas that is trapped at every collision, and then either leaves or takes this step, on 15 sites a nm².", "collisions_per_site_and_s_at_10_Pa": [5400.0, 4900.0, 4500.0], "log10_chance_per_collision": {"rev-vdW-DF2": [0.0, 0.0, 0.0], "r²SCAN+rVV10": [0.0, 0.0, 0.0], "optB88-vdW": [0.0, 0.0, 0.0], "RPBE": [-17.1, -15.8, -14.9], "range": [17.1, 15.8, 14.9], "range_without_RPBE": [0.0, 0.0, 0.0]}}}, "in_rev-vdW-DF2": {"apart": {"Ti(N(CH3)2)4*": "Ti to 1 Si; N to 1 Ti (×2)", "Ti(N(CH3)2)3*": "Ti to 2 Si and 2 Ti; N to 1 Ti (×2)", "N(CH3)2*": "N to 1 Si and 1 Ti"}, "along_the_path": {"before": {"eV_against_the_top_on_the_structures_mesh": -0.01, "parting_Ti1–N15_Å": 2.41, "bonded": "Ti to 1 Si; N to 1 Ti (×2)"}, "top": {"eV_against_the_top_on_the_structures_mesh": 0.0, "parting_Ti1–N15_Å": 2.72, "bonded": "Ti to 1 Si and 1 Ti; N to 1 Ti (×2)"}, "after": {"eV_against_the_top_on_the_structures_mesh": -0.04, "parting_Ti1–N15_Å": 3.42, "bonded": "Ti to 1 Si and 1 Ti; N to 1 Ti (×2)"}}, "at_the_top": {"bonds_to_the_slab_Å": {"Ti1–Si(s)": [2.56], "Ti1–Ti(s)": [3.4], "N15–Ti(s)": [2.03], "N24–Ti(s)": [2.18]}, "own_bonds_Å": {"Ti1–N6": 1.91, "C2–N6": 1.46, "N6–C7": 1.45, "C11–N15": 1.47, "N15–C16": 1.47, "Ti1–N24": 2.19, "C20–N24": 1.48, "N24–C25": 1.48, "Ti1–N33": 1.91, "C29–N33": 1.46, "N33–C34": 1.45}, "bader_charge_e": -0.21, "bader_charges_e": {"Ti1": 1.8, "C2": 0.33, "N6": -1.1, "C7": 0.33, "C11": 0.31, "N15": -1.14, "C16": 0.33, "C20": 0.29, "N24": -1.16, "C25": 0.29, "C29": 0.31, "N33": -1.09, "C34": 0.34}, "work_function_eV": {"clean": 4.58, "with_it": 3.71}, "d_band_centre_of_the_bonded_atoms_when_clean_eV": 0.99, "largest_move_of_a_slab_atom_Å": 0.41, "wavenumbers_cm-1": "44i 36 51 64 71 93 108 115 128 133 141 157 177 198 205 206 210 229 236 241 247 257 274 285 301 317 317 333 337 348 349 358 382 400 414 469 496 548 575 874 902 926 935 1000 1015 1034 1037 1051 1052 1057 1065 1078 1090 1099 1100 1103 1113 1124 1129 1187 1196 1227 1233 1376 1378 1380 1383 1399 1400 1402 1405 1409 1410 1416 1418 1419 1422 1427 1429 1435 1437 1439 1442 1444 1453 1456 1459 2857 2860 2861 2865 2869 2872 2873 2879 2900 2902 2904 2911 2914 2923 2927 2928 2959 2967 2995 3004 3011 3017 3031 3048", "structure_Å": "Ti1 0.00 0.00 2.34; C2 -1.34 1.21 4.51; H3 -0.27 1.27 4.75; H4 -1.84 0.64 5.32; H5 -1.74 2.24 4.54; N6 -1.58 0.60 3.21; C7 -3.00 0.64 2.90; H8 -3.20 0.17 1.93; H9 -3.59 0.11 3.68; H10 -3.36 1.68 2.85; C11 -0.15 -3.37 2.55; H12 0.80 -3.28 2.01; H13 -0.50 -4.41 2.45; H14 0.03 -3.18 3.62; N15 -1.16 -2.44 2.01; C16 -2.33 -2.52 2.89; H17 -3.16 -1.92 2.50; H18 -2.68 -3.57 2.97; H19 -2.09 -2.16 3.91; C20 2.38 1.88 2.72; H21 2.28 1.65 3.80; H22 2.88 2.86 2.62; H23 3.05 1.13 2.27; N24 1.06 1.89 2.06; C25 0.34 3.08 2.59; H26 0.83 4.01 2.24; H27 -0.70 3.09 2.25; H28 0.36 3.09 3.69; C29 2.48 -1.33 3.13; H30 3.31 -0.85 3.68; H31 2.63 -1.16 2.06; H32 2.56 -2.43 3.30; N33 1.19 -0.84 3.58; C34 1.00 -1.08 5.00; H35 1.68 -0.45 5.61; H36 -0.03 -0.89 5.31; H37 1.24 -2.13 5.25; Ti(s) 1.23 2.01 -0.11; Si(s) 0.42 -0.47 -0.14; Ti(s) -1.27 -2.32 -0.01"}}, "notes": ["Whatever has over nine atoms other than H is in a wider cell than the rest. Each energy is taken against its own cell's clean slab.", "In RPBE the reactant lies above the free molecule at this structure, so that method's rates here mean little.", "In RPBE the top lies below the reactants or the products, so the barrier is only the rise to the higher of those."], "run_times": ["a search for a fragment's poses with the learned potential PET-MAD (165 atoms): 2,259 s on 16 vCPUs (AMD EPYC).", "a search for a step's saddles with the learned potential PET-MAD (165 atoms): 1,762 s on 16 vCPUs (AMD EPYC).", "rev-vdW-DF2 search for a saddle and its ends in our DFT code, with the learned potential PET-MAD choosing the steps (165 atoms): 1,335 s on 16 vCPUs (AMD EPYC).", "rev-vdW-DF2 relaxation of a slab in our DFT code (128 atoms): 98 s on 16 vCPUs (AMD EPYC).", "rev-vdW-DF2 single point on a slab in our DFT code, with a search for lower electronic states, 3 runs (128 to 165 atoms): 168 to 493 s each on 16 vCPUs (AMD EPYC, Intel Xeon).", "r²SCAN+rVV10 single point on a slab in our DFT code, with a search for lower electronic states, 2 runs (128 to 165 atoms): 295 to 363 s each on 16 vCPUs (Intel Xeon).", "optB88-vdW single point on a slab in our DFT code, with a search for lower electronic states, 2 runs (128 to 165 atoms): 92 to 154 s each on 16 vCPUs (Intel Xeon).", "RPBE single point on a slab in our DFT code, with a search for lower electronic states, 2 runs (128 to 165 atoms): 49 to 74 s each on 16 vCPUs (AMD EPYC).", "searches for saddles and their ends with a learned potential, and not DFT (165 atoms): 36 s on one shared H100.", "rev-vdW-DF2 force constants of an adsorbate by finite differences in our DFT code, 7 runs (165 atoms): 1,010 to 4,141 s each on 16 vCPUs (AMD EPYC, Intel Xeon)."]}